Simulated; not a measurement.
{"material": "amorphous SiO₂/largely crystalline HfO₂ with an oxide layer of 75% Dy and 25% Ge", "family": "dipole layers between amorphous silica and largely crystalline hafnia", "design": {"dopant": "Ge", "codopant": "Dy", "share": 75}, "added_cations_1e14_per_cm2": {"Dy": 5.44, "Ge": 1.81}, "method": "Learned potentials made this structure. NEP89 quenched the two films, and PET-MAD relaxed them, and then, with every mass set to 25 u, melted the middle of the stack at 5000 K, held it at 3200 K for 4.5 ps, cooled it to 1400 K in 9 ps and then to 100 K, and relaxed it. r²SCAN in our DFT code at 500 eV (PAW, Γ point, dipole correction) then relaxed it for up to 12 steps, towards 0.12 eV/Å. Atoms tagged 0 stayed where the potentials put them, and those tagged 2 moved as one body. The undoped stacks' and crystalline oxides' values were calculated beforehand in our DFT code, with the same PAW files. A threshold shift is the vacuum step of a blank, which is the same stack with a layer of HfO₂, less this stack's. The learned potential is poor for open 4f shells, so it melted Y in place of Dy, and only the DFT relaxation tells the two apart. There Dy is trivalent, with its 4f electrons held in the core, so their levels are left out of the gap.", "check_against_measurements": "This method missed its check: for six elements, differences between mean shifts were 0.32 V off, where 0.25 was allowed and predicting no change gives 0.44. That supports a large change's direction, and not its size. The other quantities are unchecked. Measured with Dy alone, in other stacks: about −0.25 V from a 1 nm cap, of which an unknown share reached the interface (Van Elshocht et al., Journal of Vacuum Science and Technology B 27, 209, 2009). No measured shift was compared for Ge.", "limits": "There is no silicon channel, gate metal or fixed charge, and the layer was put at the interface by hand. The potentials have no explicit long-range electrostatics. PET-MAD's energies favour large dipoles more than r²SCAN's do, so it probably exaggerates differences between layers. The slab's free faces can set its gap. The melt's height is fixed by an assumed volume for each oxide, which the added thickness mostly repeats.", "note": "This is one small glass. Its step scatters from glass to glass by 0.6 to 1.2 V, depending on the layer, so only the mean of many is a prediction. A state's shares are as our DFT code divides it among the atoms, and another division would give other shares.", "caution": "Some of these results are doubtful; see the notes after them.", "zero_of_the_shifts": "The blank only adds HfO₂ to HfO₂, which should shift nothing, yet its vacuum step lies 0.26 ± 0.05 V from that of the stack with no layer, for an unknown cause. So the zero of these shifts is unsure by about that much, and those from the blank were mostly more negative than the measured ones.", "threshold_shift_of_all_cells_V": {"mean": -0.312, "standard_error": 0.073, "cells": 125, "mean_from_the_stack_with_no_layer": -0.043}, "r2SCAN": {"vacuum_step_hafnia_less_silica_eV": -0.067, "slab_gap_eV": 3.498, "highest_filled_state_shares": {"O": 0.93, "Si": 0.01, "Hf": 0.04, "Ge": 0.0, "Dy": 0.03}, "lowest_empty_state_shares": {"O": 0.66, "Si": 0.26, "Hf": 0.01, "Ge": 0.01, "Dy": 0.05}, "threshold_shift_V": -1.355, "largest_force_left_eV_per_angstrom": 0.173, "dopants": {"Dy": {"effective_coordination_number": 4.82, "oxygen_bond_angstrom": 2.252, "share_of_its_oxygens_on_Si": 0.36, "share_of_its_oxygens_on_Hf": 0.59}, "Ge": {"effective_coordination_number": 3.93, "oxygen_bond_angstrom": 1.749, "share_of_its_oxygens_on_Si": 0.5, "share_of_its_oxygens_on_Hf": 0.25}}, "Si_O_Si_bridges": 42, "oxygens_on_one_Si": 13, "O_O_bonds": 0}, "structure_from_the_learned_potentials": {"cell_angstrom": [10.5, 10.5, 29.0], "elements": "O O Si O O O O O O Si Si O Si Si Si O O O Si O O O Si O O O Si Si O O Si O O O Si O Si O O Si O O O O O Si O Si O Si Si O O Si Si Si O O O O O Si O O O O Si Si O O O O Hf Hf O Hf O O Hf O Hf O O Hf Hf O Hf O Hf O O O O O O Hf O O O O O Hf O Hf O O Hf Hf O O Hf O O O O O O O O O Hf O O O O Hf O O Hf Hf Hf O O Hf O Hf Hf O O O O O Hf O Ge Dy O O O Dy O O O Ge O O Dy Dy Dy Dy O O O O O", "tags": "100001000111110101000100000111101001000111011101100111001001000100101010111212121111222121222211111122111121212122212122121122121111222222221122111111111111111111111", "positions_angstrom": [[5.295, 4.024, 10.035], [2.27, 1.735, 8.272], [4.449, 5.534, 6.074], [8.019, 7.15, 5.081], [8.524, 3.012, 6.306], [1.24, 4.029, 10.072], [5.318, 6.712, 5.333], [0.569, 9.319, 8.522], [6.514, 10.289, 7.572], [2.778, 0.765, 9.488], [5.599, 8.571, 11.224], [5.782, 8.756, 9.618], [9.688, 4.133, 13.634], [1.183, 10.078, 11.965], [6.81, 8.898, 8.389], [10.198, 4.319, 15.225], [5.598, 1.404, 5.709], [8.34, 9.014, 9.024], [6.651, 0.181, 5.974], [6.735, 7.722, 7.279], [9.37, 0.597, 7.725], [3.365, 3.845, 14.604], [8.494, 4.187, 7.419], [1.124, 5.967, 8.197], [9.398, 8.479, 6.772], [2.342, 7.92, 7.05], [1.857, 1.486, 6.684], [0.2, 4.789, 9.03], [4.009, 1.566, 10.146], [2.902, 6.824, 13.658], [9.157, 4.967, 16.429], [7.057, 4.287, 8.119], [0.416, 4.708, 12.704], [2.818, 5.676, 5.98], [5.484, 4.293, 8.464], [2.069, 6.249, 11.311], [4.62, 2.615, 6.206], [8.17, 0.663, 5.537], [8.886, 5.684, 7.002], [5.795, 0.784, 12.773], [10.103, 9.558, 11.913], [5.978, 3.799, 13.93], [1.88, 10.378, 6.452], [7.012, 8.057, 11.798], [7.022, 0.227, 13.67], [2.913, 7.364, 12.142], [4.791, 5.529, 7.669], [0.924, 5.141, 11.245], [5.171, 9.927, 12.057], [1.972, 9.331, 7.685], [1.638, 6.504, 6.73], [10.109, 5.732, 10.343], [9.29, 2.63, 13.39], [4.463, 3.186, 13.689], [9.27, 1.555, 6.402], [6.573, 7.714, 5.66], [2.126, 8.765, 12.045], [0.367, 1.914, 6.125], [4.869, 4.063, 5.474], [6.104, 1.88, 11.582], [4.868, 2.918, 7.808], [9.285, 6.987, 6.12], [3.149, 9.836, 8.677], [4.021, 3.404, 12.123], [9.59, 3.572, 8.447], [6.321, 9.27, 5.187], [4.848, 2.72, 10.913], [9.541, 9.507, 8.028], [1.693, 0.444, 10.67], [3.066, 2.214, 5.887], [4.382, 7.525, 11.491], [0.346, 6.641, 5.729], [4.91, 4.344, 19.744], [8.43, 4.529, 19.778], [10.139, 0.448, 20.157], [3.114, 0.723, 22.381], [6.529, 0.464, 20.274], [8.364, 9.815, 21.903], [4.798, 9.507, 19.763], [6.612, 7.41, 23.916], [1.393, 9.582, 19.758], [7.622, 4.99, 15.886], [10.178, 5.714, 20.287], [6.404, 1.592, 18.649], [10.113, 5.971, 22.393], [3.11, 4.597, 23.866], [8.367, 3.306, 23.489], [10.126, 8.409, 20.168], [4.865, 8.558, 23.487], [4.685, 8.176, 18.187], [1.365, 7.087, 22.1], [4.862, 1.842, 22.096], [4.864, 7.089, 22.098], [3.112, 9.847, 23.849], [2.915, 6.38, 16.41], [8.506, 9.679, 19.692], [3.105, 0.434, 20.194], [1.359, 5.586, 18.319], [10.053, 3.211, 19.97], [3.09, 8.396, 20.088], [10.112, 7.409, 23.915], [3.114, 5.97, 22.393], [4.819, 0.369, 18.243], [1.36, 4.23, 19.831], [2.781, 1.884, 16.366], [8.165, 0.761, 18.214], [6.613, 5.973, 22.39], [3.123, 1.724, 18.432], [10.118, 2.156, 23.909], [3.13, 3.162, 19.983], [8.364, 8.561, 23.488], [6.853, 3.224, 19.717], [8.369, 4.565, 21.91], [1.368, 1.841, 22.091], [1.359, 9.812, 21.902], [8.316, 6.166, 18.536], [6.616, 9.853, 23.859], [6.766, 8.528, 19.624], [4.869, 9.814, 21.903], [10.118, 4.599, 23.867], [3.102, 6.924, 18.566], [3.114, 2.153, 23.916], [6.546, 5.691, 20.264], [1.469, 3.052, 18.11], [4.859, 4.563, 21.91], [4.863, 3.306, 23.491], [4.884, 5.67, 18.226], [6.614, 4.6, 23.861], [9.665, 8.554, 15.98], [6.458, 7.061, 18.258], [10.256, 7.003, 18.685], [3.161, 5.687, 20.22], [8.362, 7.09, 22.098], [10.116, 0.722, 22.383], [6.614, 2.159, 23.912], [1.364, 8.556, 23.487], [6.614, 0.724, 22.384], [3.116, 7.407, 23.919], [10.113, 9.851, 23.858], [8.365, 1.841, 22.096], [7.054, 7.983, 16.569], [10.084, 0.051, 15.676], [1.366, 3.305, 23.489], [1.364, 4.561, 21.907], [6.894, 5.22, 14.303], [2.127, 4.159, 16.256], [9.181, 3.898, 17.646], [9.852, 6.467, 16.536], [6.051, 6.676, 14.107], [1.969, 0.124, 15.494], [1.128, 8.404, 15.335], [8.477, 5.275, 13.334], [1.48, 0.34, 18.122], [2.733, 7.616, 15.214], [9.247, 8.784, 17.919], [8.666, 8.533, 14.226], [9.308, 0.486, 13.671], [6.176, 8.656, 14.807], [10.159, 1.768, 18.313], [8.944, 7.644, 12.268], [4.866, 2.912, 18.185], [4.695, 1.525, 13.757], [1.424, 8.133, 18.241], [3.791, 9.029, 15.228], [1.2, 0.422, 13.357]]}, "structure_after_r2SCAN": {"cell_angstrom": [10.5, 10.5, 29.0], "elements": "O O Si O O O O O O Si Si O Si Si Si O O O Si O O O Si O O O Si Si O O Si O O O Si O Si O O Si O O O O O Si O Si O Si Si O O Si Si Si O O O O O Si O O O O Si Si O O O O Hf Hf O Hf O O Hf O Hf O O Hf Hf O Hf O Hf O O O O O O Hf O O O O O Hf O Hf O O Hf Hf O O Hf O O O O O O O O O Hf O O O O Hf O O Hf Hf Hf O O Hf O Hf Hf O O O O O Hf O Ge Dy O O O Dy O O O Ge O O Dy Dy Dy Dy O O O O O", "tags": "100001000111110101000100000111101001000111011101100111001001000100101010111212121111222121222211111122111121212122212122121122121111222222221122111111111111111111111", "positions_angstrom": [[5.34, 3.993, 10.028], [2.27, 1.735, 8.272], [4.449, 5.534, 6.074], [8.019, 7.15, 5.081], [8.524, 3.012, 6.306], [1.342, 3.931, 9.94], [5.318, 6.712, 5.333], [0.569, 9.319, 8.522], [6.514, 10.289, 7.572], [2.83, 0.772, 9.468], [5.739, 8.51, 11.2], [5.778, 8.751, 9.588], [10.003, 4.003, 13.589], [1.338, 9.936, 11.841], [6.81, 8.898, 8.389], [10.527, 4.207, 15.143], [5.598, 1.404, 5.709], [8.342, 9.009, 9.01], [6.651, 0.181, 5.974], [6.735, 7.722, 7.279], [9.37, 0.597, 7.725], [3.838, 3.892, 14.625], [8.494, 4.187, 7.419], [1.124, 5.967, 8.197], [9.398, 8.479, 6.772], [2.342, 7.92, 7.05], [1.857, 1.486, 6.684], [0.243, 4.745, 9.024], [4.083, 1.543, 10.101], [2.993, 6.705, 13.489], [9.453, 4.917, 16.456], [7.057, 4.287, 8.119], [0.763, 4.497, 12.638], [2.818, 5.676, 5.98], [5.484, 4.293, 8.464], [2.316, 6.084, 11.127], [4.62, 2.615, 6.206], [8.17, 0.663, 5.537], [8.886, 5.684, 7.002], [6.023, 0.7, 12.706], [10.269, 9.435, 11.769], [6.358, 3.689, 13.751], [1.88, 10.378, 6.452], [7.197, 8.018, 11.645], [7.28, 0.123, 13.54], [3.078, 7.237, 11.982], [4.791, 5.529, 7.669], [1.151, 4.998, 11.179], [5.328, 9.845, 12.053], [1.972, 9.331, 7.685], [1.638, 6.504, 6.73], [10.259, 5.645, 10.393], [9.571, 2.507, 13.335], [4.808, 3.123, 13.676], [9.27, 1.555, 6.402], [6.573, 7.714, 5.66], [2.288, 8.626, 11.766], [0.367, 1.914, 6.125], [4.869, 4.063, 5.474], [6.249, 1.764, 11.459], [4.868, 2.918, 7.808], [9.285, 6.987, 6.12], [3.149, 9.836, 8.677], [4.218, 3.294, 12.151], [9.59, 3.572, 8.447], [6.321, 9.27, 5.187], [4.973, 2.642, 10.889], [9.541, 9.507, 8.028], [1.75, 0.44, 10.622], [3.066, 2.214, 5.887], [4.584, 7.407, 11.447], [0.346, 6.641, 5.729], [5.437, 4.141, 19.444], [8.979, 4.239, 19.494], [10.69, 0.264, 19.844], [3.664, 0.544, 22.079], [7.053, 0.279, 19.971], [8.914, 9.636, 21.6], [5.346, 9.343, 19.455], [7.163, 7.231, 23.614], [1.943, 9.415, 19.475], [7.953, 4.896, 15.778], [10.656, 5.523, 19.972], [6.938, 1.413, 18.349], [10.664, 5.792, 22.09], [3.66, 4.418, 23.564], [8.917, 3.127, 23.187], [10.683, 8.224, 19.928], [5.415, 8.379, 23.185], [5.264, 7.982, 17.871], [1.915, 6.908, 21.798], [5.413, 1.663, 21.794], [5.414, 6.91, 21.796], [3.662, 9.668, 23.547], [3.343, 6.266, 16.193], [9.027, 9.508, 19.452], [3.645, 0.265, 19.867], [1.871, 5.387, 18.047], [10.588, 2.985, 19.721], [3.663, 8.223, 19.786], [10.662, 7.23, 23.613], [3.664, 5.791, 22.091], [5.367, 0.187, 17.915], [1.882, 4.029, 19.56], [3.155, 1.765, 16.069], [8.671, 0.541, 17.948], [7.163, 5.794, 22.088], [3.651, 1.576, 18.07], [10.668, 1.978, 23.607], [3.666, 2.984, 19.658], [8.914, 8.382, 23.185], [7.342, 3.02, 19.485], [8.919, 4.386, 21.608], [1.918, 1.662, 21.788], [1.91, 9.634, 21.6], [8.868, 5.768, 18.024], [7.166, 9.674, 23.557], [7.304, 8.32, 19.366], [5.419, 9.635, 21.601], [10.669, 4.42, 23.565], [3.66, 6.746, 18.288], [3.664, 1.974, 23.614], [7.139, 5.548, 19.906], [1.947, 2.861, 17.862], [5.41, 4.384, 21.608], [5.413, 3.127, 23.189], [5.419, 5.485, 17.95], [7.164, 4.421, 23.559], [9.899, 8.374, 15.789], [6.993, 6.842, 18.044], [10.816, 6.854, 18.427], [3.693, 5.501, 19.928], [8.913, 6.911, 21.796], [10.666, 0.543, 22.081], [7.164, 1.981, 23.61], [1.914, 8.378, 23.185], [7.164, 0.545, 22.082], [3.666, 7.228, 23.616], [10.663, 9.672, 23.556], [8.915, 1.662, 21.794], [7.672, 7.861, 16.337], [10.368, -0.097, 15.558], [1.917, 3.127, 23.186], [1.914, 4.383, 21.605], [7.25, 5.105, 14.188], [2.321, 4.106, 16.035], [9.593, 3.572, 17.417], [10.354, 6.348, 16.282], [6.43, 6.576, 13.962], [2.276, -0.038, 15.336], [1.42, 8.282, 15.189], [8.828, 5.169, 13.231], [2.004, 0.13, 17.786], [3.009, 7.506, 15.043], [9.722, 8.563, 17.754], [8.916, 8.467, 14.014], [9.565, 0.357, 13.58], [6.515, 8.541, 14.696], [10.661, 1.541, 17.999], [9.127, 7.533, 12.109], [5.402, 2.734, 17.877], [5.012, 1.465, 13.74], [1.962, 7.942, 18.01], [4.096, 8.894, 15.015], [1.414, 0.229, 13.247]]}, "notes_on_the_results": {"known_limit": "Where our DFT code holds a lanthanide's 4f shell in the core, it uses pslibrary's PAW files with an added f projector. That projector was set by agreement with VASP, so a repeat in VASP isn't wholly independent. "}, "run_times": ["melt and quench of 2 cells with the learned potential PET-MAD, 64 runs (165 atoms): 2,456 to 5,057 s each on 4 vCPUs (AMD EPYC, Intel Xeon).", "r²SCAN relaxation in our DFT code, 128 runs (165 atoms): 150 to 1,393 s each on 16 vCPUs (AMD EPYC, Intel Xeon).", "HSE06 single point in our DFT code, 3 runs (165 atoms): 461 to 1,679 s each on 16 vCPUs (AMD EPYC, Intel Xeon)."]}